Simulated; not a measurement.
{"what": "Modifying a surface, as before an etch: added HBr, on bare bixbyite In₂O₃(111)", "coverage": "3 HBr molecules in the cell, which is 1.7 per nm², or 3 for each (1×1) cell of the unreconstructed face", "series": "The coverage changes, through 1, 3, 6, 9, 12 and 18 in the cell.", "method": "Plane-wave PAW DFT in our DFT code, with a smooth cutoff centred on 570 eV, a Γ-centred 2×2 mesh, a dipole correction, and Gaussian smearing of 0.02 eV, extrapolated to zero. Slabs and gases were relaxed in r²SCAN+rVV10. RPBE, rev-vdW-DF2 and HSE06 are single points on the r²SCAN+rVV10 structures and lattice, and of those only rev-vdW-DF2 has dispersion. The cell keeps the untreated lattice, so a modified layer can be strained. Energies have no zero-point, thermal or spin–orbit terms, and none is a barrier. Each slab's energy had a search for lower electronic states, spin-polarised ones included (a lighter one in HSE06). Each gas is the lowest of a few shapes, in each functional's own lowest spin, which needn't be the measured ground state.", "starting_surface": "In₄₈O₇₂, over 177.7 Å². The slab was cut from the bulk crystal, with 3 trilayers, of which the lowest is held. Its back is bare and relaxed.", "search": "Basin hopping with short anneals, on the learned potentials PET-MAD-XS and PET-MAD-S (1.6), which have no spin, tried 6,607 structures, with the added atoms on the surface, in its bonds and beneath it. The lowest structures with other added elements were also tried here, first on a learned potential. The surface's own atoms could move, but none was added or lost. A structure didn't count if a molecule had come off (but for a hydride that hydrogen bonds hold), if two like added atoms had bonded, if one lay among the held atoms, or if it stood over 6 Å above the starting top. DFT calculated 16 of them and relaxed 5, with PET-MAD-S choosing the optimiser's steps. The lowest in this cell needn't be the real surface's form, nor one that it can reach.", "known_errors": "This surface's values haven't been checked against measurements. On elemental metals, r²SCAN+rVV10 overbound 14 measured adatoms by a mean 12% of their bonds (0.41 eV), and RPBE erred by 5%. Against nine measured enthalpies of reactions among main-group gases, the bare electronic energies were off by a mean 2% (0.16 eV) in r²SCAN+rVV10, 8% in RPBE, 5% in rev-vdW-DF2 and 2% in HSE06. Against four of tungsten's fluorides, which also lack spin–orbit coupling, r²SCAN+rVV10 overbound by a mean 7% (0.9 eV). Removal energies haven't been checked against measurements, and aren't etch rates. They can jump by several eV between coverages, with how well the hole heals. Of about 1,600 whose remaining atoms another calculation also reached, a fifth were over 10% lower with the rest in its lowest known form. RPBE's removal energies can be far below the others'. In one test each on Si, TiN and HfO₂, relaxing the slabs in RPBE at its own volume raised them by 1, 5 and 19% (up to 0.65 eV), which closed under a fifth of that difference. A second search, twice as hard and from another seed, ended over 0.05 eV a cell above or below the first in 3 of 78 plain overlayers, and in 33 of 76 rebuilt layers. Those 33 differed by a median 3% of the mean reaction energy (0.04 eV), and four by over 10%. On the same structures and one k-point, VASP differed from our DFT code by a mean 0.7% in both 173 reaction energies (0.01 eV) and 100 removal energies (0.03 eV).", "lowest_structure_in_r²SCAN+rVV10": "The added atoms lie on the surface, and break none of its back bonds. Still whole: 0 of the 3 HBr.", "reaction_energies_eV (negative is downhill)": [{"reaction": "HBr(g) → HBr(surface, split or whole)", "mean_from_the_starting_surface": {"r²SCAN+rVV10": -2.91, "RPBE": -1.96, "rev-vdW-DF2": -2.52, "HSE06": -2.54}, "methods_on_its_sign": "they agree", "mean_from_1_to_3_in_the_cell": {"r²SCAN+rVV10": -2.83, "RPBE": -1.91, "rev-vdW-DF2": -2.46, "HSE06": -2.47}}], "taking_off_an_atom": {"about": "The energy to take one atom of the surface into the gas, alone or with ligands from within 5 Å. PET-MAD-S ranked up to 12 unlike atoms that have enough within that reach, mostly with only their own and the nearest others, and DFT relaxed what the easiest of those left behind. That had no further search, so each value is an upper bound on its reaction's energy in this cell. A lone atom was taken from a modified site. Bonds and moves are net changes, since a like atom can drop into the hole. Only these products were tried.", "from_this_surface": [{"leaves_as": "H₂O(g)", "its_unpaired_electrons_in_r²SCAN+rVV10": 0, "energy_eV": {"r²SCAN+rVV10": 2.75, "RPBE": 1.76, "rev-vdW-DF2": 2.33, "HSE06": 2.33}, "methods_on_the_sign": "they agree", "bonds_cut": {"In–O": 3, "O–H": 1}, "net_bonds_gained_by_the_rest": {"In–Br": -1}, "its_ligands": "It had 1 of its 2 ligands, and took 1 from other atoms.", "atoms_tried": 3, "largest_move_of_the_rest_Å": 0.53}]}, "the_modified_layer": {"about": "All in r²SCAN+rVV10, as means over each group. For the surface's own atoms, two numbers are the values before and after the modification. Bonds are judged by distance. A back bond joins two of the starting surface's atoms, other than H and terminal groups, and counts as broken once it's 25% longer or another atom has gone into it. ICOHP (more negative for a stronger covalent bond, and not a bond energy) and the bond order ICOBI come from our DFT code's own, still provisional projection, and compare only between bonds of the same elements. Bader's charges are left out where their basins are in doubt. Löwdin's depend on the projection, and show only trends.", "added_atoms": [{"atoms": "3 Br, bonded to 2 In", "height_over_those_Å": 1.97, "Bader_charge_e": -0.63, "Löwdin_charge_e": -0.26, "Br–In": {"length_Å": 2.859, "range_Å": [2.75, 2.97], "ICOHP_eV": -2.61, "ICOBI": 0.4}}, {"atoms": "3 H, bonded to 1 O", "height_over_those_Å": 0.96, "Bader_charge_e": 0.58, "Löwdin_charge_e": 0.41, "H–O": {"length_Å": 0.964, "ICOHP_eV": -9.3, "ICOBI": 0.82}}], "lowest_and_highest_added_atom_over_the_starting_top_Å": [1.02, 1.06], "mean_distance_to_the_nearest_like_added_atom_Å": {"H": 3.44, "Br": 6.7}, "the_surface's_atoms": [{"atoms": "6 In, bonded to 1 Br of the added atoms", "rise_Å": 0.09, "Bader_charge_e": [1.89, 1.91], "change_of_Löwdin_charge_e": -0.07, "back_bonds_an_atom": {"before": 5.0, "kept": 5.0}, "kept_back_bonds": {"to": "O", "length_Å": [2.152, 2.187], "ICOHP_eV": [-3.83, -3.51], "ICOBI": [0.484, 0.427]}}, {"atoms": "3 O, bonded to 1 H of the added atoms", "rise_Å": 0.1, "Bader_charge_e": [-1.24, -1.26], "change_of_Löwdin_charge_e": 0.06, "back_bonds_an_atom": {"before": 3.0, "kept": 3.0}, "kept_back_bonds": {"to": "In", "length_Å": [2.138, 2.315], "ICOHP_eV": [-4.13, -2.56], "ICOBI": [0.532, 0.307]}}], "broken_back_bonds_in_the_cell": 0}, "levels_eV": {"about": "The edges are the highest filled and lowest empty levels on the mesh, from the vacuum over the top face. The whole slab's are often states of its untreated back, so the upper half's take only levels with a third or more of their weight above about the starting slab's middle, and can jump by 1 eV or more as a level crosses that share. They are a thin slab's, which may be surface states, and aren't the bulk's ionisation energy or electron affinity.", "edges": {"r²SCAN+rVV10": {"before": {"whole_slab": [-6.5, -5.09], "upper_half": [-6.5, -5.09]}, "after": {"whole_slab": [-6.44, -4.98], "upper_half": [-6.86, -4.98]}}, "HSE06": {"before": {"whole_slab": [-7.18, -4.8], "upper_half": [-7.18, -4.8]}, "after": {"whole_slab": [-7.17, -4.72], "upper_half": [-7.55, -4.72]}}}, "rise_of_the_vacuum_level_over_the_held_atoms'_potential": {"r²SCAN+rVV10": -0.05, "RPBE": 0.0, "rev-vdW-DF2": -0.09, "HSE06": 0.0}}, "other_structures": {"others_that_r²SCAN+rVV10_relaxed_to_within_0.01_to_0.2_eV_a_cell": 1, "some_with_other_sites_or_bonds (which needn't be the next lowest)": [{"r²SCAN+rVV10_energy_above_this_one_eV_a_cell": 0.68, "added_atoms": "3 H bonded to 1 O; 2 Br bonded to 2 In; 1 Br bonded to 3 In. Broken bonds of the surface's own: 2."}]}, "structure": {"about": "Relaxed in r²SCAN+rVV10, in Cartesian Å, and without its 58 deepest atoms.", "cell": [[14.324, 0.0, 0.0], [-7.162, 12.405, 0.0], [0.0, 0.0, 27.0]], "added": ["H -5.40 11.49 11.00", "H 5.48 11.34 11.00", "H -0.09 1.98 11.00", "Br 1.99 11.59 10.97", "Br -3.87 8.34 10.97", "Br 1.86 4.88 10.97"], "others": ["O 5.49 11.44 10.04", "O -5.50 11.44 10.04", "O 0.00 1.92 10.04", "O 10.88 2.27 9.61", "O 3.68 1.85 9.61", "O 6.92 8.29 9.61", "O 5.51 5.28 9.46", "O 8.98 5.00 9.46", "O 7.00 2.13 9.46", "O -1.85 11.59 9.43", "O 3.80 8.21 9.43", "O -1.96 5.01 9.43", "In 1.88 2.88 9.08", "In 10.89 0.19 9.08", "In 8.71 9.34 9.08", "In 7.33 6.28 9.06", "In 5.21 3.21 9.06", "In 8.94 2.91 9.06", "In 7.18 0.02 8.93", "In 10.71 6.21 8.92", "In 3.59 6.17 8.92", "In 7.16 12.40 8.90", "In -1.68 3.03 8.75", "In -3.70 12.34 8.75", "In 5.37 9.44 8.75", "In -0.29 6.01 8.66", "In -1.82 9.64 8.65", "In 2.10 9.15 8.65", "O -1.86 7.57 8.45", "O 0.33 10.22 8.45", "O 1.53 7.01 8.45", "O 3.29 4.17 8.19", "O 9.13 7.47 8.19", "O 9.06 0.76 8.19", "O -3.93 10.22 8.12", "O 3.65 10.69 8.12", "O 0.27 3.90 8.12", "O 1.63 0.97 7.95", "O 12.66 0.93 7.95", "O 7.18 10.50 7.95", "O 7.06 6.05 6.96", "O 5.55 3.09 6.96", "O 8.87 3.26 6.96", "O 10.85 5.87 6.73", "O 6.82 0.06 6.73", "O 3.81 6.46 6.73", "O 5.22 9.04 6.57", "O 12.38 3.36 6.57", "O -3.28 12.40 6.57", "O -0.30 6.22 6.49", "O -1.63 9.55 6.49", "O 1.92 9.04 6.49", "In 8.97 6.95 6.14", "In 3.81 4.29 6.14", "In 8.69 1.15 6.14", "In -2.04 7.42 6.14", "In 0.28 10.45 6.14", "In 1.75 6.93 6.14", "In -3.60 10.32 5.97", "In 3.58 10.35 5.97", "In 0.01 4.13 5.97", "In 7.16 4.13 5.96"]}, "run_times": ["r²SCAN+rVV10 relaxation of the starting surface in our DFT code, with other functionals' single points (120 atoms): 1,735 s on 16 vCPUs (Intel Xeon).", "r²SCAN+rVV10 relaxations of a gas in our DFT code, with other functionals' single points, 2 runs (2 to 3 atoms): 320 to 800 s each on 8 vCPUs (AMD EPYC).", "relaxations with the treatment undone, on the learned potential PET-MAD-S (1.6): 34 s on 16 vCPUs (Intel Xeon 6975P-C).", "HSE06 single points in our DFT code, from r²SCAN+rVV10's states (120 atoms): 53 s on one H200.", "basin hopping on the learned potentials PET-MAD-XS and PET-MAD-S (1.6), 2 runs (126 atoms): 1,309 to 2,345 s each on 16 vCPUs (AMD EPYC).", "r²SCAN+rVV10 relaxations of a coverage's candidates in our DFT code, with other functionals' single points (126 atoms): 3,104 s on 16 vCPUs (Intel Xeon 6975P-C).", "relaxations with a learned potential, and not DFT (126 atoms): 1 s on one shared H100.", "r²SCAN+rVV10 relaxations of the surfaces that products leave behind, in our DFT code, with other functionals' single points (123 atoms): 995 s on 16 vCPUs (AMD EPYC).", "HSE06 single points in our DFT code, from r²SCAN+rVV10's states (123 atoms): 5,143 s on 32 vCPUs (Intel Xeon)."]}